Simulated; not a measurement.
{"formula": "C15H11ClLiN3O4", "space_group": "P-1", "property": "electric field gradients and quadrupole couplings", "method": {"name": "r²SCAN+rVV10", "program": "dft", "known_error": "In our tests on 74 crystals, 83 quadrupole couplings of various elements lay typically 10% from the measured ones, and within 25% four times in five, though small ones can be far off."}, "notes": ["The gradients are for atoms at rest. Vzz is the tensor's principal value of largest size. A coupling is the size of eQVzz/h, for the isotope's tabulated quadrupole moment Q (Stone, IAEA, INDC(NDS)-0833, 2021). A site's number counts its element's sites in the structure's order.", "Our tests had no ²H, and no ¹⁴N in a molecule. Where water or a CH₃, NH₃ or NH₄ group turns, a measured coupling is an average, and can be far smaller.", "The remaining notes are on the crystal's structure and ground state.", "In a crystal of molecules, the gap in r²SCAN+rVV10 was typically 35 to 45% narrower than by G₀W₀ in our tests."], "caution": "The crystal's structure or ground state is in some doubt; see the notes after the results.", "values": {"sites": {"Li": {"Vzz_1e21_V_per_m2": 0.178, "asymmetry": 0.06, "isotope": "7Li", "quadrupole_coupling_size_MHz": 0.172, "highest_NQR_line_MHz": 0.086}, "C1": {"Vzz_1e21_V_per_m2": 2.67, "asymmetry": 0.58}, "C2": {"Vzz_1e21_V_per_m2": 2.79, "asymmetry": 0.14}, "C3": {"Vzz_1e21_V_per_m2": 2.48, "asymmetry": 0.63}, "C4": {"Vzz_1e21_V_per_m2": 3.17, "asymmetry": 0.63}, "C5": {"Vzz_1e21_V_per_m2": 2.77, "asymmetry": 0.56}, "C6": {"Vzz_1e21_V_per_m2": 2.96, "asymmetry": 0.1}, "C7": {"Vzz_1e21_V_per_m2": 2.46, "asymmetry": 0.63}, "C8": {"Vzz_1e21_V_per_m2": 3.66, "asymmetry": 0.06}, "C9": {"Vzz_1e21_V_per_m2": 3.2, "asymmetry": 0.14}, "C10": {"Vzz_1e21_V_per_m2": 2.99, "asymmetry": 0.12}, "C11": {"Vzz_1e21_V_per_m2": 3.26, "asymmetry": 0.6}, "C12": {"Vzz_1e21_V_per_m2": 2.91, "asymmetry": 0.12}, "C13": {"Vzz_1e21_V_per_m2": 3.81, "asymmetry": 0.07}, "C14": {"Vzz_1e21_V_per_m2": 3.75, "asymmetry": 0.09}, "C15": {"Vzz_1e21_V_per_m2": 3.17, "asymmetry": 0.05}, "O1": {"Vzz_1e21_V_per_m2": 19.9, "asymmetry": 0.02, "isotope": "17O", "quadrupole_coupling_size_MHz": 12.3, "highest_NQR_line_MHz": 3.7}, "O2": {"Vzz_1e21_V_per_m2": 19.8, "asymmetry": 0.01, "isotope": "17O", "quadrupole_coupling_size_MHz": 12.2, "highest_NQR_line_MHz": 3.67}, "O3": {"Vzz_1e21_V_per_m2": 19.6, "asymmetry": 0.03, "isotope": "17O", "quadrupole_coupling_size_MHz": 12.1, "highest_NQR_line_MHz": 3.63}, "O4": {"Vzz_1e21_V_per_m2": 19.4, "asymmetry": 0.04, "isotope": "17O", "quadrupole_coupling_size_MHz": 12.0, "highest_NQR_line_MHz": 3.6}, "N1": {"Vzz_1e21_V_per_m2": -9.46, "asymmetry": 0.17, "isotope": "14N", "quadrupole_coupling_size_MHz": 4.67, "highest_NQR_line_MHz": 3.7}, "N2": {"Vzz_1e21_V_per_m2": -9.03, "asymmetry": 0.22, "isotope": "14N", "quadrupole_coupling_size_MHz": 4.46, "highest_NQR_line_MHz": 3.59}, "N3": {"Vzz_1e21_V_per_m2": -9.33, "asymmetry": 0.24, "isotope": "14N", "quadrupole_coupling_size_MHz": 4.61, "highest_NQR_line_MHz": 3.74}, "H1": {"Vzz_1e21_V_per_m2": 2.91, "asymmetry": 0.07, "isotope": "2H", "quadrupole_coupling_size_MHz": 0.201, "highest_NQR_line_MHz": 0.154}, "H2": {"Vzz_1e21_V_per_m2": 2.75, "asymmetry": 0.07, "isotope": "2H", "quadrupole_coupling_size_MHz": 0.19, "highest_NQR_line_MHz": 0.146}, "H3": {"Vzz_1e21_V_per_m2": 2.9, "asymmetry": 0.06, "isotope": "2H", "quadrupole_coupling_size_MHz": 0.201, "highest_NQR_line_MHz": 0.154}, "H4": {"Vzz_1e21_V_per_m2": 2.8, "asymmetry": 0.05, "isotope": "2H", "quadrupole_coupling_size_MHz": 0.194, "highest_NQR_line_MHz": 0.148}, "H5": {"Vzz_1e21_V_per_m2": 2.92, "asymmetry": 0.07, "isotope": "2H", "quadrupole_coupling_size_MHz": 0.202, "highest_NQR_line_MHz": 0.155}, "H6": {"Vzz_1e21_V_per_m2": 2.84, "asymmetry": 0.07, "isotope": "2H", "quadrupole_coupling_size_MHz": 0.196, "highest_NQR_line_MHz": 0.151}, "H7": {"Vzz_1e21_V_per_m2": 2.77, "asymmetry": 0.06, "isotope": "2H", "quadrupole_coupling_size_MHz": 0.191, "highest_NQR_line_MHz": 0.146}, "H8": {"Vzz_1e21_V_per_m2": 2.86, "asymmetry": 0.08, "isotope": "2H", "quadrupole_coupling_size_MHz": 0.197, "highest_NQR_line_MHz": 0.152}, "H9": {"Vzz_1e21_V_per_m2": 2.86, "asymmetry": 0.05, "isotope": "2H", "quadrupole_coupling_size_MHz": 0.198, "highest_NQR_line_MHz": 0.151}, "H10": {"Vzz_1e21_V_per_m2": 2.89, "asymmetry": 0.05, "isotope": "2H", "quadrupole_coupling_size_MHz": 0.199, "highest_NQR_line_MHz": 0.152}, "H11": {"Vzz_1e21_V_per_m2": 2.87, "asymmetry": 0.05, "isotope": "2H", "quadrupole_coupling_size_MHz": 0.199, "highest_NQR_line_MHz": 0.151}, "Cl": {"Vzz_1e21_V_per_m2": 1.19, "asymmetry": 0.49, "Vzz_axis": "at 79° to its shortest bond (to O)", "isotope": "35Cl", "quadrupole_coupling_size_MHz": 2.35, "highest_NQR_line_MHz": 1.22}}}, "structure": {"cell": {"a": 8.699, "b": 9.076, "c": 10.4, "alpha": 102.85, "beta": 106.19, "gamma": 110.06}, "sites": [["Li", "2i", 0.0397, 0.1562, 0.3808], ["C", "2i", 0.0035, 0.7333, 0.8655], ["C", "2i", 0.0832, 0.6815, 0.9715], ["C", "2i", 0.1299, 0.2017, 0.1292], ["C", "2i", 0.1402, 0.7436, 0.4013], ["C", "2i", 0.1585, 0.6666, 0.7314], ["C", "2i", 0.2029, 0.2054, 0.0259], ["C", "2i", 0.1908, 0.6659, 0.5989], ["C", "2i", 0.2047, 0.6204, 0.9539], ["C", "2i", 0.2419, 0.61, 0.8318], ["C", "2i", 0.2526, 0.685, 0.3584], ["C", "2i", 0.2988, 0.0816, 0.235], ["C", "2i", 0.3011, 0.599, 0.5611], ["C", "2i", 0.3281, 0.1426, 0.0292], ["C", "2i", 0.3327, 0.6093, 0.4392], ["C", "2i", 0.3775, 0.0796, 0.1355], ["O", "2i", 0.1388, 0.0893, 0.6941], ["O", "2i", 0.2578, 0.1773, 0.5308], ["O", "2i", 0.4008, 0.3404, 0.778], ["O", "2i", 0.4081, 0.08, 0.6941], ["N", "2i", 0.0442, 0.7279, 0.7505], ["N", "2i", 0.1087, 0.7347, 0.5183], ["N", "2i", 0.1775, 0.1402, 0.2325], ["H", "2i", 0.0531, 0.6908, 0.0663], ["H", "2i", 0.0726, 0.8016, 0.3402], ["H", "2i", 0.1637, 0.2549, 0.9433], ["H", "2i", 0.2721, 0.5817, 0.0351], ["H", "2i", 0.278, 0.6998, 0.2649], ["H", "2i", 0.3335, 0.5591, 0.8163], ["H", "2i", 0.3362, 0.036, 0.3214], ["H", "2i", 0.3609, 0.5396, 0.6258], ["H", "2i", 0.3862, 0.144, 0.9497], ["H", "2i", 0.4192, 0.5601, 0.408], ["H", "2i", 0.4754, 0.0304, 0.1435], ["Cl", "2i", 0.3026, 0.1715, 0.6747]], "relaxed_in": "r²SCAN+rVV10", "starting_structure": "a measured one from the Crystallography Open Database"}, "ground_state": {"method": "r²SCAN+rVV10", "program": "dft", "energy_above_hull_meV_per_atom": 471, "magnetic_order": "none"}, "notes_on_the_results": {"notes": ["By Löwdin's projections, Cl's p orbital along the axis of Vzz holds 1.01 electrons, and the two across it 1.01 each on average. These counts move charge from anions to cations, so they compare only between sites with like neighbours, and to about 0.03 electron. In our tests an imbalance of under 0.2 electron followed the gradient poorly.", "The remaining notes are on the crystal's structure and ground state.", "The crystal's relaxation moved far from the starting structure.", "Its volume ends 6% smaller and its cell's b ends 6% shorter than in the measured structure from which it began. The calculation leaves out thermal and zero-point expansion."]}, "run_times": {"this_property": ["r²SCAN+rVV10 single point with electric field gradients (70 atoms, 72 k-points): 48 s on 16 vCPUs (Intel Xeon).", "r²SCAN+rVV10 single point (70 atoms, 72 k-points): 84 s on 16 vCPUs (Intel Xeon).", "Together these used 35 vCPU-minutes."]}}